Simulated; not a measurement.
{"title": "Ligand swap with a co-reactant, on α-cristobalite SiO₂(101) with 4.9 single silanols per nm²: first SbCl₃ binds at O–H and loses Cl as HCl; and in this step Se(SiMe₃)₂ binds to the grafted group, whose Cl leaves with one SiMe₃", "sort": "ligand swap with a co-reactant", "process": "Steps of this sort occur in a co-reactant's half-cycle of atomic layer deposition. These molecules and this surface are one of many combinations that were calculated for comparison, and need not be a working process.", "equation": "O–SbCl₂* + Se(SiMe₃)₂ → O–SbCl(Se(SiMe₃))* + SiMe₃Cl", "notation": "A star marks what is bound to the surface. The atoms before a grafted atom count the surface's hydrogens that its ligands have taken, and it may be bonded to more. SiMe₃ is trimethylsilyl.", "surface": "α-cristobalite SiO₂(101) with 4.9 single silanols per nm², carrying the product of O–H* + SbCl₃ → O–SbCl₂* + HCl. Its Sb atom is bonded to one O of the face's own", "molecules": ["SbCl₃, antimony trichloride", "Se(SiMe₃)₂, bis(trimethylsilyl)selenium"], "series": [{"series": "on α-cristobalite SiO₂(101) with 4.9 single silanols per nm²: first MCl₃ binds at O–H and loses Cl as HCl; and in this step Se(SiMe₃)₂ binds to the grafted group, whose Cl leaves with one SiMe₃", "what_changes": "the central atom M", "here": "Sb"}, {"series": "on α-cristobalite SiO₂(101) with 4.9 single silanols per nm²: first SbL₃ binds at O–H and loses L as HL; and in this step Se(SiMe₃)₂ binds to the grafted group, whose L leaves with one SiMe₃", "what_changes": "the ligand L", "here": "Cl"}, {"series": "on α-cristobalite SiO₂(101) with 4.9 single silanols per nm²: first SbCl₃ binds at O–H and loses Cl as HCl; and in this step a molecule binds to the grafted group, whose Cl leaves with one SiMe₃", "what_changes": "the molecule", "here": "Se(SiMe₃)₂"}], "method": {"slab": "The slab was cut from the bulk crystal, with two sheets of tetrahedra. Its lowest layers are held at the bulk's places, and their cut bonds are capped with H. Its top was annealed with the learned potential PET-MAD-S 1.6, and r²SCAN+rVV10 then chose among several forms. The cell has r²SCAN+rVV10's own lattice constants. For this record DFT relaxed all but the 40 held atoms of the slab's 114 (Si₃₂SbH₁₅O₆₄Cl₂), in a periodic cell of 12.86 by 12.86 Å at 99° (1.63 nm²) that is 27.5 Å high.", "dft": "Plane-wave PAW DFT in our DFT code, with a cutoff of 540 eV (around which the plane waves fade out), the Γ point alone, Gaussian smearing of 0.01 eV and a dipole correction. Each gas is one molecule in a box, at the same cutoff. Structures were converged on r²SCAN+rVV10's own forces, to 0.03 eV/Å unless a doubt says otherwise, by our optimiser, in which a learned potential only chooses the next point. Each energy is then a single point with a search for lower electronic states, magnetic ones included. The values in HSE06-D3(BJ), rev-vdW-DF2, RPBE and ωB97M-V are such single points on r²SCAN+rVV10's structures, and not those methods' own minima or saddles. RPBE has no dispersion term, so can put a state that dispersion binds, as it does a large adsorbed molecule, far too high.", "search": "Paths were searched with the potential PET-MAD (PET-MAD-S 1.6, learned from r²SCAN without spin), with D3(BJ) added. From 2 choices of reacting atoms it relaxed 288 poses with the bonds half made, tried to climb from 41 of them to saddles, and drove the bonds from 20 other starts, and found 36 paths, repeats included. A second learned potential made 192 further searches for saddles and relaxed 200 poses of the adsorbed gas. The path that is given began as the second potential's proposal. 8 of the lowest paths were then tried in DFT. The record gives one that runs downhill from the gas if there is one, and otherwise the lowest, preferring those without side reactions. Each saddle has a negative curvature in DFT, and was followed down on both sides. A lower path, or another reaction altogether, may exist. Any barrier between the gas and the path's start wasn't searched for in DFT.", "zero_point_terms": "They are harmonic, from the vibrations of 19 atoms at and around the reacting bonds, with all the others held. Each is for r²SCAN+rVV10's own states, and needn't suit a method whose value is between others. None is given for a value whose free molecule isn't wholly among those atoms.", "warnings": "The optimiser's points go through the program's interface for dynamics, which can warn of a trajectory's energy whenever the search jumps to an unrelated structure. A real change of electronic state at a given structure shows against its single point, and is then listed as a doubt."}, "known_errors": ["This sort of step hasn't been checked against measurements. Where 17 of our saddles' energies from the gas were set against experiments, mostly for small molecules on silicon and metals, r²SCAN+rVV10 was off by 0.38 eV on average (70% of their mean size), and too low in 16. On the same structures the error was 0.30 eV (55%) in rev-vdW-DF2, 0.28 eV (51%) in RPBE.", "In 97 random steps of this kind, searched with one potential, a second search with twice the tries found a path more than 0.1 eV lower, or one with no barrier, in 16, where barriers averaged 0.9 eV. Three slower ones hadn't ended, and neither search can find a mechanism that wasn't among its routes.", "On our structures, mostly of non-metals, VASP's single points repeated 133 of r²SCAN+rVV10's barriers to 0.008 eV on average (1% of their mean size), and 159 reaction energies to 0.012 eV (1%). A finer k-mesh moved such values by under 0.01 eV on average (under 1%), and by 0.17 eV at most.", "Energies are electronic ones, extrapolated to no smearing, with no zero-point, thermal or entropy terms and no spin–orbit coupling. They hold for this slab and coverage, and the slab's size wasn't varied for this case."], "doubts": ["Some of these results are doubtful; see the notes after them."], "reacting_bonds": {"site_and_mechanism": "through a ring of four atoms", "bonds_to_form": ["Sb112–Se115", "Si117–Cl113"], "bonds_to_break": ["Se115–Si117"], "bonds_free_to_break_or_stay": ["Sb112–Cl113"]}, "outcome": "One saddle was found on the path.", "values": [{"quantity": "barrier", "definition": "The energy of the saddle less that of the adsorbed complex. The path itself starts 0.52 eV above the latter, and no barrier between those two was calculated.", "eV": {"r²SCAN+rVV10": 1.18, "HSE06-D3(BJ)": 1.21, "rev-vdW-DF2": 1.11, "RPBE": 1.34, "ωB97M-V": 1.28}, "agreement": "The slab's 4 methods with dispersion span 0.17 eV, or 14% of r²SCAN+rVV10's value.", "zero_point_term_to_add_eV": {"r²SCAN+rVV10": 0.01}}, {"quantity": "saddle's energy from the gas", "definition": "The energy of the saddle less that of the reactants apart. It's negative where the saddle lies below the gas's level.", "eV": {"r²SCAN+rVV10": 0.15, "HSE06-D3(BJ)": 0.0, "rev-vdW-DF2": 0.15, "RPBE": 1.62, "ωB97M-V": 0.21}, "agreement": "The slab's 4 methods with dispersion span 0.21 eV, or 140% of r²SCAN+rVV10's value. RPBE, without dispersion, has the same sign as r²SCAN+rVV10."}, {"quantity": "reverse barrier", "definition": "The energy of the saddle less that of the path's end.", "eV": {"r²SCAN+rVV10": 1.0, "HSE06-D3(BJ)": 1.02, "rev-vdW-DF2": 0.92, "RPBE": 1.01, "ωB97M-V": 1.08}, "agreement": "The slab's 4 methods with dispersion span 0.16 eV, or 16% of r²SCAN+rVV10's value.", "zero_point_term_to_add_eV": {"r²SCAN+rVV10": 0.0}}, {"quantity": "largest rise", "definition": "Each method's own largest rise from one state to a later one, between the reactants and the products, among the states that it calculated. In r²SCAN+rVV10 it's from the adsorbed complex to the saddle.", "eV": {"r²SCAN+rVV10": 1.18, "HSE06-D3(BJ)": 1.21, "rev-vdW-DF2": 1.11, "RPBE": 1.62, "ωB97M-V": 1.28}, "agreement": "The slab's 4 methods with dispersion span 0.17 eV, or 14% of r²SCAN+rVV10's value.", "zero_point_term_to_add_eV": {"r²SCAN+rVV10": 0.01}}, {"quantity": "adsorption energy", "definition": "The energy of the adsorbed complex less that of the reactants apart. It's negative where the gas binds, before it reacts. Only places near the reacting sites were searched.", "eV": {"r²SCAN+rVV10": -1.03, "HSE06-D3(BJ)": -1.21, "rev-vdW-DF2": -0.96, "RPBE": 0.28, "ωB97M-V": -1.07}, "agreement": "The slab's 4 methods with dispersion agree on the sign, and span 0.25 eV, or 24% of r²SCAN+rVV10's value. RPBE, without dispersion, has the opposite sign to r²SCAN+rVV10."}, {"quantity": "reaction energy", "definition": "The energy of the products apart less that of the reactants apart. It's negative where the step releases energy. The surface after was relaxed from this path's end, and may not be in its lowest form.", "eV": {"r²SCAN+rVV10": -0.68, "HSE06-D3(BJ)": -0.75, "rev-vdW-DF2": -0.63, "RPBE": -0.15, "ωB97M-V": -0.68}, "agreement": "The slab's 4 methods with dispersion agree on the sign, and span 0.12 eV, or 18% of r²SCAN+rVV10's value. RPBE, without dispersion, has the same sign as r²SCAN+rVV10."}, {"quantity": "reaction energy before anything leaves", "definition": "The energy of the path's end less that of the reactants apart.", "eV": {"r²SCAN+rVV10": -0.84, "HSE06-D3(BJ)": -1.02, "rev-vdW-DF2": -0.77, "RPBE": 0.61, "ωB97M-V": -0.87}, "agreement": "The slab's 4 methods with dispersion agree on the sign, and span 0.25 eV, or 30% of r²SCAN+rVV10's value. RPBE, without dispersion, has the opposite sign to r²SCAN+rVV10."}, {"quantity": "desorption energy of what leaves", "definition": "The energy of the products apart less that of the path's end. It includes the surface's relaxation afterwards, and no barrier to it was searched for.", "eV": {"r²SCAN+rVV10": 0.17, "HSE06-D3(BJ)": 0.26, "rev-vdW-DF2": 0.14, "RPBE": -0.76, "ωB97M-V": 0.19}, "agreement": "The slab's 4 methods with dispersion agree on the sign, and span 0.12 eV, or 71% of r²SCAN+rVV10's value. RPBE, without dispersion, has the opposite sign to r²SCAN+rVV10.", "zero_point_term_to_add_eV": {"r²SCAN+rVV10": -0.03}}], "rate_constants": {"about": "log₁₀ of rates in s⁻¹ over one saddle at one site, by harmonic transition-state theory. Each takes its method's energies, and r²SCAN+rVV10's quantum vibrations of the atoms that the zero-point terms cover, with those under 50 cm⁻¹ raised to that. The spread is that of the methods with dispersion. It isn't the whole error, since tunnelling, other paths, anharmonic motion and the other atoms' entropy are left out. None is given where a barrier is too low for the theory, or from a molecule that the method binds by under 3kT. They haven't been checked against measurements, and aren't rates of growth or etching.", "tables": [{"of": "From the adsorbed complex over the saddle. The molecule can desorb instead, so this doesn't rank gases by how readily they react.", "rates": [{"celsius": 100, "log10_per_second": {"r²SCAN+rVV10": -4.5, "HSE06-D3(BJ)": -4.8, "rev-vdW-DF2": -3.5, "RPBE": null, "ωB97M-V": -5.8}, "spread_in_decades": 2.3}, {"celsius": 200, "log10_per_second": {"r²SCAN+rVV10": -1.1, "HSE06-D3(BJ)": -1.4, "rev-vdW-DF2": -0.4, "RPBE": null, "ωB97M-V": -2.1}, "spread_in_decades": 1.7}, {"celsius": 300, "log10_per_second": {"r²SCAN+rVV10": 1.1, "HSE06-D3(BJ)": 0.9, "rev-vdW-DF2": 1.7, "RPBE": null, "ωB97M-V": 0.3}, "spread_in_decades": 1.4}, {"celsius": 400, "log10_per_second": {"r²SCAN+rVV10": 2.6, "HSE06-D3(BJ)": 2.4, "rev-vdW-DF2": 3.2, "RPBE": null, "ωB97M-V": 1.9}, "spread_in_decades": 1.3}]}, {"of": "Backwards from the path's end over the saddle. The molecule can desorb instead, so this doesn't rank gases by how readily they react.", "rates": [{"celsius": 100, "log10_per_second": {"r²SCAN+rVV10": -1.5, "HSE06-D3(BJ)": -1.8, "rev-vdW-DF2": -0.5, "RPBE": null, "ωB97M-V": -2.7}, "spread_in_decades": 2.2}, {"celsius": 200, "log10_per_second": {"r²SCAN+rVV10": 1.3, "HSE06-D3(BJ)": 1.1, "rev-vdW-DF2": null, "RPBE": null, "ωB97M-V": 0.4}}, {"celsius": 300, "log10_per_second": {"r²SCAN+rVV10": null, "HSE06-D3(BJ)": 3.0, "rev-vdW-DF2": null, "RPBE": null, "ωB97M-V": 2.4}}, {"celsius": 400, "log10_per_second": {"r²SCAN+rVV10": null, "HSE06-D3(BJ)": 4.3, "rev-vdW-DF2": null, "RPBE": null, "ωB97M-V": null}}]}]}, "notes": ["A separate search over sites and conformers found no product of this equation alone that lies more than 0.05 eV below this path's."], "states": {"about": "All of these are r²SCAN+rVV10's, unless a key names another method. An atom's number is its place in the cell, and a bonded neighbour is any atom within about 1.3 times the sum of the covalent radii, which at a saddle can be a mere contact. Energies count from the surface before the step, with any arriving gas far away. An imaginary wavenumber is from DFT's curvature along a direction that the optimiser's model gave, so its size is a lower limit. A slab's gap and edges are those of the whole thin slab at its k-points, surface states and underside included, so they aren't the material's own. Where a molecule has no bound empty level, its LUMO is a state of its box. The dipole is the whole cell's, and is positive where its positive end is on top.", "in_order": [{"state": "the surface before the step", "is": "a minimum", "lengths_Å": {"Sb112–Cl113": 2.36}, "bonded_neighbours_Å": {"Sb112": "O98 1.93, Cl113 2.36, Cl114 2.41", "Cl113": "Sb112 2.36"}, "bader_charges_e": {"Sb112": 1.85, "Cl113": -0.57}, "gap_eV": {"r²SCAN+rVV10": 5.23, "HSE06-D3(BJ)": 5.95}, "band_edges_from_the_vacuum_eV": {"r²SCAN+rVV10": {"highest_filled": -7.59, "lowest_empty": -2.35}, "HSE06-D3(BJ)": {"highest_filled": -8.07, "lowest_empty": -2.12}}, "dipole_e_Å": -0.2}, {"state": "the arriving gas", "is": "a molecule of Si₂C₆H₁₈Se", "lengths_Å": {"Se115–Si117": 2.29}, "bonded_neighbours_Å": {"Se115": "Si130 2.29, Si117 2.29", "Si117": "C119 1.87, C118 1.87, C116 1.87, Se115 2.29"}, "bader_charges_e": {"Se115": -1.32, "Si117": 2.82}, "homo_lumo_gap_eV": {"r²SCAN+rVV10": 5.25, "HSE06-D3(BJ)": 5.38}}, {"state": "the adsorbed complex", "is": "a minimum off the path, the lowest that was found with the gas whole, which may lie at another site", "energy_eV": -1.03, "lengths_Å": {"Se115–Si117": 2.32, "Se115–H109": 2.24, "Se115–O106": 3.22}, "bonded_neighbours_Å": {"O106": "H109 0.99, Si82 1.62", "H109": "O106 0.99", "Se115": "Si117 2.32, Si130 2.32", "Si117": "C119 1.86, C116 1.86, C118 1.87, Se115 2.32"}, "bader_charges_e": {"O106": -1.49, "H109": 0.6, "Se115": -1.29, "Si117": 2.82, "sum over the atoms from the gas": 0.1}, "gap_eV": {"r²SCAN+rVV10": 4.15, "HSE06-D3(BJ)": 4.86}, "dipole_e_Å": 0.05}, {"state": "the path's start", "is": "a minimum", "energy_eV": -0.51, "lengths_Å": {"Sb112–Se115": 2.74, "Si117–Cl113": 3.44, "Se115–Si117": 2.39, "Sb112–Cl113": 2.62}}, {"state": "the saddle", "is": "a saddle", "energy_eV": 0.15, "lengths_Å": {"Sb112–Se115": 2.61, "Si117–Cl113": 2.44, "Se115–Si117": 2.89, "Sb112–Cl113": 2.82}, "angles_deg": {"Si117–Se115–Sb112": 103, "Cl113–Sb112–Se115": 73, "Se115–Si117–Cl113": 74, "Sb112–Cl113–Si117": 110}, "imaginary_wavenumber_per_cm": 112, "bonded_neighbours_Å": {"Sb112": "O98 1.94, Cl114 2.51, Cl113 2.82, Se115 2.61", "Cl113": "Si117 2.44, Sb112 2.82", "Se115": "Si130 2.36, Si117 2.89, Sb112 2.61", "Si117": "C119 1.86, C116 1.86, C118 1.88, Cl113 2.44, Se115 2.89"}, "bader_charges_e": {"Sb112": 1.64, "Cl113": -0.7, "Se115": -0.93, "Si117": 2.75}, "gap_eV": {"r²SCAN+rVV10": 3.99, "HSE06-D3(BJ)": 4.67}, "dipole_e_Å": 0.53}, {"state": "the path's end", "is": "a minimum", "energy_eV": -0.84, "lengths_Å": {"Sb112–Se115": 2.53, "Si117–Cl113": 2.12, "Se115–Si117": 4.56, "Sb112–Cl113": 3.75}, "bonded_neighbours_Å": {"Sb112": "O98 1.95, Cl114 2.46, Se115 2.53", "Cl113": "Si117 2.12", "Se115": "Si130 2.33, Sb112 2.53", "Si117": "C116 1.85, C118 1.85, C119 1.86, Cl113 2.12"}, "bader_charges_e": {"Sb112": 1.57, "Cl113": -0.79, "Se115": -0.94, "Si117": 2.94}, "gap_eV": {"r²SCAN+rVV10": 3.41, "HSE06-D3(BJ)": 4.12}, "dipole_e_Å": 0.42}, {"state": "the surface after the step", "is": "a minimum", "lengths_Å": {"Sb112–Se115": 2.56}, "bonded_neighbours_Å": {"Sb112": "O98 1.96, Cl114 2.42, Se115 2.56", "Se115": "Si130 2.33, Sb112 2.56"}, "bader_charges_e": {"Sb112": 1.62, "Se115": -0.99}, "gap_eV": {"r²SCAN+rVV10": 4.16, "HSE06-D3(BJ)": 4.84}, "band_edges_from_the_vacuum_eV": {"r²SCAN+rVV10": {"highest_filled": -6.28, "lowest_empty": -2.13}, "HSE06-D3(BJ)": {"highest_filled": -6.73, "lowest_empty": -1.9}}, "dipole_e_Å": 0.04}, {"state": "the leaving gas", "is": "a molecule of SiC₃H₉Cl", "lengths_Å": {"Si117–Cl113": 2.08}, "bonded_neighbours_Å": {"Cl113": "Si117 2.08", "Si117": "C116 1.86, C119 1.86, C118 1.86, Cl113 2.08"}, "bader_charges_e": {"Cl113": -0.81, "Si117": 2.96}, "homo_lumo_gap_eV": {"r²SCAN+rVV10": 7.08, "HSE06-D3(BJ)": 7.34}}]}, "structures": {"about": "Positions in Å of the reacting groups and the atoms that hold them, with the vacuum along +z. The slab is periodic in its plane, so two bonded atoms may be printed a cell apart. The minima and saddles are r²SCAN+rVV10's.", "the path's start": "O98 0.98 11.10 13.97; Sb112 1.68 11.63 15.68; Cl113 3.38 9.64 15.54; Cl114 -0.35 13.16 16.10; Se115 0.30 10.05 17.43; C116 1.79 6.94 16.31; Si117 1.42 7.97 17.82; C118 0.24 7.05 18.94; C119 2.91 8.48 18.82; H120 1.55 7.44 15.37; H121 2.85 6.70 16.28; H122 1.21 6.01 16.34; H123 0.81 6.22 19.38; H124 -0.58 6.60 18.38; H125 -0.16 7.66 19.75; H126 2.60 8.98 19.74; H127 3.58 9.13 18.26; H128 3.47 7.58 19.09; C129 -2.67 10.88 15.86; Si130 -1.81 9.37 16.51; C131 -1.39 8.06 15.29; C132 -2.77 8.75 17.98; H133 -2.17 11.32 15.00; H134 -2.77 11.64 16.64; H135 -3.67 10.55 15.56; H136 -0.79 8.46 14.46; H137 -0.84 7.24 15.74; H138 -2.31 7.66 14.87; H139 -2.88 9.53 18.74; H140 -3.77 8.49 17.61; H141 -2.35 7.86 18.45", "the saddle": "O98 0.98 11.03 14.00; Sb112 1.69 11.65 15.70; Cl113 3.32 9.35 15.68; Cl114 -0.28 13.16 16.07; Se115 0.65 9.97 17.41; C116 2.79 6.41 15.92; Si117 2.42 7.69 17.22; C118 1.00 6.90 18.18; C119 3.74 8.08 18.46; H120 2.11 6.51 15.07; H121 3.81 6.48 15.53; H122 2.64 5.41 16.34; H123 1.41 5.96 18.57; H124 0.15 6.65 17.55; H125 0.66 7.50 19.03; H126 3.55 9.03 18.96; H127 4.73 8.14 18.00; H128 3.76 7.30 19.23; C129 -2.51 10.75 16.08; Si130 -1.46 9.30 16.59; C131 -1.12 8.14 15.20; C132 -2.27 8.48 18.06; H133 -2.14 11.23 15.18; H134 -2.61 11.49 16.87; H135 -3.49 10.33 15.85; H136 -0.69 8.68 14.35; H137 -0.43 7.34 15.48; H138 -2.06 7.69 14.87; H139 -2.41 9.19 18.88; H140 -3.26 8.14 17.74; H141 -1.73 7.61 18.44", "the path's end": "O98 0.97 11.02 14.06; Sb112 1.45 11.81 15.77; Cl113 2.89 8.36 15.57; Cl114 -0.52 13.28 15.97; Se115 0.49 10.25 17.52; C116 3.68 5.32 15.49; Si117 3.06 6.58 16.70; C118 1.37 6.16 17.33; C119 4.25 6.95 18.07; H120 3.00 5.26 14.64; H121 4.68 5.57 15.12; H122 3.73 4.33 15.94; H123 1.44 5.32 18.03; H124 0.70 5.87 16.52; H125 0.94 7.01 17.87; H126 3.86 7.74 18.72; H127 5.22 7.28 17.68; H128 4.42 6.06 18.68; C129 -2.71 10.70 16.21; Si130 -1.48 9.38 16.63; C131 -1.04 8.32 15.17; C132 -2.11 8.34 18.05; H133 -2.43 11.25 15.32; H134 -2.84 11.41 17.03; H135 -3.67 10.21 16.01; H136 -0.75 8.92 14.31; H137 -0.22 7.65 15.41; H138 -1.91 7.73 14.89; H139 -2.30 8.94 18.94; H140 -3.06 7.88 17.74; H141 -1.42 7.54 18.32"}, "notes_on_the_results": {"doubts": ["The path's start lies 0.52 eV above the adsorbed complex. No path up to it was converged, so a higher saddle may lie there. Or a much easier way may start from that complex."]}, "run_times": ["search for the lowest product with the learned potential PET-MAD and D3(BJ), 2 runs (116 to 141 atoms): 413 to 487 s each on 16 vCPUs (AMD EPYC, Intel Xeon).", "first guesses at the step's saddles with the learned potential PET-MAD and D3(BJ), 2 runs (116 to 141 atoms): 324 to 523 s each on 16 vCPUs (Intel Xeon).", "relaxations with a learned potential, and not DFT, 3 runs (114 to 141 atoms): 27 to 63 s each on one shared H100.", "checks of the proposed structures with the learned potential PET-MAD and D3(BJ), 3 runs (116 to 141 atoms): 36 to 852 s each on 8 vCPUs (AMD EPYC).", "r²SCAN+rVV10 relaxation in our DFT code, with the learned potential PET-MAD choosing the steps, 16 runs (112 to 141 atoms): 32 to 244 s each on 16 vCPUs (AMD EPYC, Intel Xeon).", "r²SCAN+rVV10 single point in our DFT code, with a search for lower electronic states, 19 runs (112 to 141 atoms): 43 to 286 s each on 16 vCPUs (AMD EPYC, Intel Xeon, Intel Xeon 6975P-C).", "r²SCAN+rVV10 relaxation of a molecule in our DFT code, with the learned potential PET-MAD choosing the steps, 2 runs (4 to 14 atoms): 41 to 45 s each on 8 vCPUs (AMD EPYC, Intel Xeon).", "r²SCAN+rVV10 single point of a molecule in our DFT code, with a search for lower electronic states, 2 runs (4 to 14 atoms): 26 to 63 s each on 8 vCPUs (AMD EPYC 9755, Intel Xeon).", "search for the step's paths with the learned potential PET-MAD and D3(BJ) (141 atoms): 10,297 s on 16 vCPUs (AMD EPYC).", "searches for saddles and their ends with a learned potential, and not DFT, 3 runs (141 atoms): 52 to 276 s each on one shared H100.", "turning groups about their bonds, with no energies: 3 s on 4 vCPUs (AMD EPYC).", "r²SCAN+rVV10 relaxation of a molecule in our DFT code, with the learned potential PET-MAD choosing the steps (27 atoms): 38 s on 16 vCPUs (AMD EPYC).", "r²SCAN+rVV10 single point of a molecule in our DFT code, with a search for lower electronic states (27 atoms): 34 s on 16 vCPUs (AMD EPYC).", "r²SCAN+rVV10 search for saddles and their ends in our DFT code, with the learned potential PET-MAD choosing the steps (141 atoms): 1,909 s on 16 vCPUs (Intel Xeon).", "rev-vdW-DF2 single point of a molecule in our DFT code, with a search for lower electronic states (27 atoms): 26 s on 16 vCPUs (AMD EPYC).", "RPBE single point of a molecule in our DFT code, with a search for lower electronic states (27 atoms): 13 s on 16 vCPUs (AMD EPYC).", "HSE06-D3(BJ) single point of a molecule in our DFT code, with a search for lower electronic states (27 atoms): 12 s on one H200.", "ωB97M-V single point of a molecule in our DFT code, with a search for lower electronic states (27 atoms): 18 s on one H200.", "rev-vdW-DF2 single point of a molecule in our DFT code, with a search for lower electronic states (14 atoms): 28 s on 8 vCPUs (AMD EPYC 9755).", "RPBE single point of a molecule in our DFT code, with a search for lower electronic states (14 atoms): 23 s on 8 vCPUs (Intel Xeon).", "HSE06-D3(BJ) single point of a molecule in our DFT code, with a search for lower electronic states (14 atoms): 62 s on 8 vCPUs (Intel Xeon).", "ωB97M-V single point of a molecule in our DFT code, with a search for lower electronic states (14 atoms): 158 s on 8 vCPUs (Intel Xeon).", "rev-vdW-DF2 single point in our DFT code, with a search for lower electronic states (114 atoms): 71 s on 16 vCPUs (Intel Xeon 6975P-C).", "RPBE single point in our DFT code, with a search for lower electronic states (114 atoms): 42 s on 16 vCPUs (Intel Xeon).", "HSE06-D3(BJ) single point in our DFT code, with a search for lower electronic states (114 atoms): 174 s on 16 vCPUs (AMD EPYC).", "ωB97M-V single point in our DFT code, with a search for lower electronic states (114 atoms): 32 s on one H100.", "rev-vdW-DF2 single points on 4 structures in our DFT code, with a search for lower electronic states (141 atoms): 491 s on 16 vCPUs (AMD EPYC 9755).", "RPBE single points on 4 structures in our DFT code, with a search for lower electronic states (141 atoms): 500 s on 16 vCPUs (Intel Xeon).", "HSE06-D3(BJ) single points on 4 structures in our DFT code, with a search for lower electronic states (141 atoms): 65 s on one H100.", "ωB97M-V single points on 4 structures in our DFT code, with a search for lower electronic states (141 atoms): 147 s on one H100.", "r²SCAN+rVV10 force constants by finite differences in our DFT code, 6 runs (27 to 141 atoms): 258 to 2,301 s each on 16 vCPUs (AMD EPYC, Intel Xeon).", "r²SCAN+rVV10 force constants by finite differences in our DFT code (14 atoms): 734 s on 8 vCPUs (AMD EPYC 9755)."]}